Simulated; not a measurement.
{"formula": "Mg2CdZnSe4", "space_group": "I-42m", "property": "point defect", "of": {"defect": "Se vacancy"}, "method": {"name": "HSE06 supercell at one k-point, with the atoms held where r²SCAN+rVV10 left them after a search in PBEsol, and corrected for its size", "program": "VASP 6.6.1, with our DFT code for the band gap and the permittivities, and pydefect 0.10.1 for the correction", "known_error": "Seven anion vacancies' levels were 0.5 eV from measured ones on average."}, "notes": ["Charges from +2 to −2 were calculated, in a supercell of 48 atoms whose images lie 11.0 Å apart. There, at one mean-value k-point, away from Γ, VASP relaxed 13 defect structures with PBEsol, and then, with r²SCAN+rVV10, the best at each charge that the defect held. A relaxation stops, often at its first step in the second functional, once it is predicted to gain under 4 meV more in the first or 8 meV in the second, and that gain is counted. One that runs out of steps may have up to 50 meV left. The size correction (after Kumagai and Oba) uses a static permittivity of 7.9 to 8.1 by axis.", "The remaining notes are on the crystal's structure and ground state.", "The gap in r²SCAN+rVV10 is typically 20 to 30% too narrow, by our tests."], "caution": "Some of these results are doubtful; see the notes after them.", "structure": {"cell": {"a": 5.918, "c": 11.706}, "sites": [["Mg", "4d", 0, 0.5, 0.25], ["Cd", "2a", 0, 0, 0], ["Zn", "2b", 0, 0, 0.5], ["Se", "8i", 0.2359, 0.2359, 0.3755]], "relaxed_in": "r²SCAN+rVV10", "starting_structure": "a calculated one from the Alexandria database"}, "values": {"host_band_gap_eV": 2.71, "stable_charges": [2, 0], "transition_levels": [{"charges": "+2/0", "above_valence_band_eV": 1.53, "below_conduction_band_eV": 1.19}]}, "ground_state": {"method": "r²SCAN+rVV10", "program": "our DFT code", "energy_above_hull_meV_per_atom": 20, "magnetic_order": "none"}, "notes_on_the_results": {"notes": ["VASP then ran HSE06 on four of the defect's structures and on the perfect cell, with the atoms held. Those are the states that were stable in r²SCAN or might become so, and the hybrid hasn't tested any other charge. The valence-band top is the perfect cell's highest level, moved by r²SCAN's step from its k-point to the true top, and the gap of 2.7 eV is HSE06's by our DFT code.", "As the Fermi level rises through the gap, the defect's charge goes from +2 to 0. (+2/0) lies 1.53 eV above the valence-band top and 1.19 eV below the conduction-band bottom. It takes more than one electron at once (negative U), and there the charge +1 lies 0.30 eV higher. No negative state was found to be stable in the gap (though the crossing (0/−1) lies only 0.36 eV inside the conduction band).", "Counting from the valence-band top, the study from r²SCAN+rVV10's energies, in the same gap, has (+2/0) at 1.37 eV.", "At a charge of +2, its nearest Zn (at first 2.45 Å away) moves about 0.6 Å outwards, its 2 nearest Mg (at first 2.56 Å away) move about 0.6 Å outwards, and its nearest Cd (at first 2.65 Å away) moves about 0.65 Å outwards. At a charge of 0, its nearest Zn (at first 2.45 Å away) moves about 0.45 Å outwards, its 2 nearest Mg (at first 2.56 Å away) move about 0.25 Å inwards, and its nearest Cd (at first 2.65 Å away) moves about 0.95 Å inwards.", "HSE06 often makes so wide a gap too narrow, by a few tenths of an eV or, in the widest, by over 2 eV, so levels may lie further from one edge or both than is given, and one just inside the true gap may be missed."]}, "run_times": {"this_property": ["Our DFT code, r²SCAN single point, 2 runs (8 atoms): 6 s (75 k-points) and 11 s (200 k-points) on 4 vCPUs.", "Our DFT code, r²SCAN single point with band energies, 3 runs (8 atoms): from 5 s (75 k-points, bands at 3 k-points) to 17 s (75 k-points, bands at 49 k-points) on 4 vCPUs, summing to 30 s.", "Our DFT code, HSE06 single point (8 atoms, 75 k-points): 55 s on 16 vCPUs (AMD EPYC).", "Our DFT code, r²SCAN DFPT Γ-point phonons, permittivity and Born charges with their ground state (8 atoms, 75 k-points, further k-points of its own for the field's response): 23 s on 16 vCPUs (AMD EPYC).", "pydefect, finite-size charge corrections, 17 runs: 2 to 3 s each on 4 vCPUs, summing to 41 s.", "Its runs, timed or not, include those on the perfect crystal, and the semilocal search for the defect's structures."]}}